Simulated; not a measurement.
{"formula": "MgTe", "space_group": "F-43m", "property": "point defect", "of": {"defect": "Fe on Mg's site"}, "method": {"name": "HSE06 supercell at one k-point, with the atoms held where r²SCAN+rVV10 left them after a search in PBEsol, and corrected for its size", "program": "VASP 6.6.1, with our DFT code for the band gap and the permittivities, and pydefect 0.10.1 for the correction", "known_error": "Twelve levels of V to Ni in five semiconductors, none an oxide or halide, lay 0.2 eV too near the valence band on average and up to 0.75."}, "notes": ["Charges from +4 to −4 were calculated, in a supercell of 54 atoms whose images lie 13.7 Å apart. There, at one mean-value k-point, away from Γ, VASP relaxed 42 defect structures with PBEsol, and then, with r²SCAN+rVV10, the best at each charge that the defect held. A relaxation stops, often at its first step in the second functional, once it is predicted to gain under 4 meV more in the first or 8 meV in the second, and that gain is counted. One that runs out of steps may have up to 50 meV left. The size correction (after Kumagai and Oba) uses a static permittivity of 7.2.", "Where Fe has a partly filled d or f shell, its levels are less sure, since its structures and spins are r²SCAN's, and a hybrid too can misplace such a shell.", "An electron that might trap itself beside it wasn't sought. Only the nearest neighbours are listed, so longer bonds may be left out.", "The remaining notes are on the crystal's structure and ground state.", "The gap in r²SCAN+rVV10 is typically 20 to 30% too narrow, by our tests.", "With spin–orbit coupling a gap in r²SCAN+rVV10 is usually too narrow, so it needn't be nearer the real one than the gap without."], "caution": "Some of these results are doubtful; see the notes after them.", "structure": {"cell": {"a": 6.441}, "sites": [["Mg", "4a", 0, 0, 0], ["Te", "4c", 0.25, 0.25, 0.25]], "relaxed_in": "r²SCAN+rVV10", "starting_structure": "a calculated one from the Open Quantum Materials Database"}, "values": {"host_band_gap_eV": 3.33, "stable_charges": [1, 0, -1], "transition_levels": [{"charges": "+1/0", "above_valence_band_eV": 0.35, "below_conduction_band_eV": 2.98}, {"charges": "0/-1", "above_valence_band_eV": 2.79, "below_conduction_band_eV": 0.54}]}, "ground_state": {"method": "r²SCAN+rVV10", "program": "our DFT code", "energy_above_hull_meV_per_atom": 0, "magnetic_order": "none"}, "notes_on_the_results": {"notes": ["VASP then ran HSE06 on three of the defect's structures and on the perfect cell, with the atoms held. Those are the states that were stable in r²SCAN or might become so, and the hybrid hasn't tested any other charge. The valence-band top is the perfect cell's highest level, moved by r²SCAN's step from its k-point to the true top, and the gap of 3.3 eV is HSE06's by our DFT code. These values leave out spin–orbit coupling, which narrows the ground state's gap by 0.26 eV.", "As the Fermi level rises through the gap, the defect's charge goes from +1 to 0, then −1. (+1/0) lies 0.35 eV above the valence-band top and 2.98 eV below the conduction-band bottom. (0/−1) lies 2.79 eV above the valence-band top and 0.54 eV below the conduction-band bottom.", "Counting from the valence-band top, the study from r²SCAN+rVV10's energies, in the same gap, has (+1/0) at 0.87 eV; (0/−1) at 2.57 eV.", "At a charge of 0, with four unpaired electrons and 98% of the atoms' spin on one Fe, it has 4 Te at 2.69 Å, where Mg had 4 Te at 2.79 Å. At a charge of −1, with three unpaired electrons and 99% of the atoms' spin on one Fe, it has 4 Te at 2.67 Å, where Mg had 4 Te at 2.79 Å. At a charge of +1, with five unpaired electrons and 88% of the atoms' spin on one Fe, it has 4 Te at 2.64 Å, where Mg had 4 Te at 2.79 Å.", "HSE06 often makes so wide a gap too narrow, by a few tenths of an eV or, in the widest, by over 2 eV, so levels may lie further from one edge or both than is given, and one just inside the true gap may be missed."]}, "run_times": {"this_property": ["Our DFT code, r²SCAN single point, 2 runs (2 atoms): 3 s (5×5×5 k-mesh) and 4 s (8×8×8 k-mesh) on 4 vCPUs (Intel Xeon).", "Our DFT code, r²SCAN single point with band energies, 3 runs (2 atoms): from 3 s (5×5×5 k-mesh, bands at 11 k-points) to 6 s (7×7×7 k-mesh, bands at 4 k-points) on 4 vCPUs, summing to 13 s.", "Our DFT code, HSE06 single point (2 atoms, 4×4×4 k-mesh): 6 s on 16 vCPUs (AMD EPYC).", "Our DFT code, r²SCAN DFPT Γ-point phonons, permittivity and Born charges with their ground state (2 atoms, 5×5×5 k-mesh, further k-points of its own for the field's response): 11 s on 4 vCPUs (AMD EPYC).", "pydefect, finite-size charge corrections, 49 runs: 2 to 4 s each on 4 vCPUs, summing to 1.8 min.", "Its runs, timed or not, include those on the perfect crystal, and the semilocal search for the defect's structures."]}}